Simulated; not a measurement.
{"formula": "Ba4AgSn", "space_group": "C2/c", "property": "plasma frequency and Fermi velocity", "method": {"name": "r²SCAN", "program": "The DFT code and BoltzTraP2 26.3.1", "known_error": "In our tests on 28 metals, its plasma frequencies missed the measured ones by 13% in the median and were mostly too high, most of all in the magnets Fe and FeSn, at 1.7 and 2.6 times the measured."}, "notes": ["BoltzTraP2 interpolated the bands from 788 irreducible k-points. The sums over the Fermi surface are at 300 K, without spin–orbit coupling. The plasma frequency is Drude's, unscreened. All electrons are taken to have one mean free path λ, which isn't calculated. Correlations that make electrons heavier are left out.", "These are the figures of the magnetic order that is given, and can change much with that order.", "The remaining notes are on the crystal's structure and ground state.", "r²SCAN can give a metal moments that are too large, or that the real one lacks, and can choose the wrong order."], "structure": {"cell": {"a": 10.967, "b": 15.88, "c": 8.027, "beta": 126.5}, "sites": [["Ba", "8f", 0.1261, 0.1864, 0.0967], ["Ba", "8f", 0.2032, 0.4467, 0.2724], ["Ag", "4e", 0, 0.999, 0.25], ["Sn", "4e", 0, 0.6322, 0.25]], "relaxed_in": "r²SCAN", "starting_structure": "a calculated one from the Alexandria database"}, "values": {"plasma_frequency_eV": 1.38, "rms_fermi_velocity_1e5_m_per_s": 2.07, "resistivity_times_mean_free_path_1e-16_ohm_m2": 60.6, "lowest_plasma_frequency_eV": 0.79, "highest_plasma_frequency_eV": 1.73, "resistivity_times_mean_free_path_along_best_axis_1e-16_ohm_m2": 41.7, "resistivity_times_mean_free_path_along_worst_axis_1e-16_ohm_m2": 160, "spin_polarisation_of_current_percent": 3}, "ground_state": {"method": "r²SCAN", "program": "dft", "energy_above_hull_meV_per_atom": null, "magnetic_order": "ferromagnetic"}, "notes_on_the_results": {"notes": ["The plasma frequency is 1.73 eV at 17° from c, 1.44 at 17° from the normal to the bc plane and 0.79 along b, with a root mean square of 1.38.", "The resistivity times λ is 41.7 × 10⁻¹⁶ Ω m² along [10−1], 51.9 at 22° from the normal to the ab plane and 160 along b, with a harmonic mean of 60.6.", "The mean plasma frequency is 0.99 eV for the majority spin and 0.96 eV for the minority spin, which add in squares. In these sums the two spins have 0.49 and 0.31 states per eV and atom, with root-mean-square velocities of 1.89 and 2.31 × 10⁵ m/s. With one relaxation time, the current's spin polarisation is 3%, in favour of the majority spin."]}, "run_times": {"this_property": ["r²SCAN single point with band energies, 7 runs (12 atoms, 175 k-points, spin-polarised): from 83 s (bands at 48 k-points) to 3.1 min (bands at 788 k-points) on 16 vCPUs (Intel Xeon), summing to 17 min.", "BoltzTraP2, band interpolation and Boltzmann transport, 4 runs (12 atoms): from 3 s (14 bands, 48 irreducible k-points) to 6 s (15 bands, 788 irreducible k-points) on 4 vCPUs (AMD EPYC), summing to 16 s.", "Together these used 4.5 vCPU-hours."]}}